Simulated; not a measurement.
{"material": "amorphous Ge₃₉Se₆₁", "family": "infrared chalcogenide glasses", "design": {"base": "Ge", "second": "Se", "second_percent": 61, "third": null, "third_percent": 0, "fourth": null, "fourth_percent": 0}, "nominal_atomic_percent": {"Ge": 39.0, "Se": 61.0}, "method": "One cell of this glass, which learned potentials quenched from the melt and DFT then relaxed. One cell's values scatter about the glass's. The melts were cooled under a load, which was chosen to bring six trial glasses near their measured densities. So fast a quench leaves more disorder than a real glass has, and the composition may really crystallise or unmix. VASP then calculated the cells in r²SCAN+rVV10 at one k-point, without spin. A cell counts as relaxed if no force is over 0.15 eV/Å. A learned potential proposes how the ions follow a strain or a field, and directions in which it slides are pinned. That can leave one cell's modulus a fifth too high. The moduli are Voigt's averages, an upper bound. Neighbours are counted within 0.4 Å of the sum of their covalent radii but not across four-membered rings, and their means are over the atoms. The mean bond length averages each kind of bond's median. The formation energy is from the elements' crystals and molecules, whose runs had their own cutoff and k-meshes, with no correction. The electrons' responses are plain r²SCAN's. The spectrum is of independent electrons on a finer mesh, with the empty bands raised by HSE06's shift. Tauc's line is fitted where α is 100,000 to 400,000 per cm. The index is at 1550 nm, from that spectrum alone. The index leaves out the defects' absorption, below the Tauc gap or under 0.25 eV in r²SCAN. A nearly gapless cell's index can be a fifth from the others'.", "check_against_measurements": {"summary": "Against measurements on chalcogenide films and glasses, this method's mean error, and its root-mean-square error in a change, were: density 3% low and 4% (32 cases, and 1 with no value); Young's modulus 14% low and 20% (32 cases); index 7% high and 11% (18 cases); dielectric constant κ 4% high and 24% (8 cases, and 2 with no value); Tauc gap 22% low and 29% (27 cases). Over amorphous materials of all sorts, they were 1% high and 2% for 50 bond lengths, and 1% high and 13% for 53 coordination numbers. Between like materials the Tauc gap did no better than predicting no change. There were too few cases to judge dielectric constant κ. No formation energy or thermal conductivity was compared.", "properties": {"density": {"bar": "met", "least_change_taken_as_resolved": "10%"}, "Young's modulus": {"bar": "missed, with an error in a change of 20%, against a bar of 13% and 44% for predicting no change", "least_change_taken_as_resolved": "22%"}, "refractive index": {"bar": "missed, with an error in a change of 11%, against a bar of 3.5% and 22% for predicting no change", "least_change_taken_as_resolved": "13%"}, "mean bond length": {"bar": "missed, with an error in a change of 2.7% among films, against a bar of 2% and 22% for predicting no change", "least_change_taken_as_resolved": "4%"}, "mean coordination number": {"bar": "missed, with an error in a change of 13% (15% among films), against a bar of 10% and 69% for predicting no change", "least_change_taken_as_resolved": "17%"}}, "failed": {"Tauc gap, between like materials": "an error in a change of 29%, against a bar of 9% and 24% for predicting no change"}}, "atoms_in_the_cell": {"Ge": 39, "Se": 61}, "density_g_per_cm3": 4.537, "youngs_modulus_gpa": 22.476, "mean_coordination": 2.74, "mean_bond_length_angstrom": 2.407, "formation_energy_ev_per_atom": -0.19, "static_dielectric_constant": 13.18, "refractive_index": 2.813, "tauc_gap_ev": 1.332, "bulk_modulus_gpa": 16.628, "shear_modulus_gpa": 8.816, "electronic_dielectric_constant": 7.574, "hse06_gap_between_levels_at_gamma_ev": 1.265, "failures": [], "structure_from_the_learned_potential": {"cubic_cell_side_angstrom": 14.029, "positions_angstrom": {"Ge": [[7.613, 4.354, 5.808], [6.654, 0.264, 0.396], [13.933, 4.851, 7.935], [4.518, 12.891, 0.641], [3.774, 10.59, 2.611], [7.373, 7.034, 13.798], [7.022, 12.116, 6.128], [6.181, 8.205, 9.939], [1.744, 2.716, 1.77], [12.43, 7.767, 5.438], [9.523, 12.952, 0.264], [7.749, 1.163, 7.505], [12.655, 1.74, 10.52], [10.661, 6.353, 0.182], [11.654, 0.085, 13.561], [2.297, 5.164, 4.613], [10.492, 8.615, 12.703], [8.523, 5.807, 3.231], [3.948, 2.138, 13.328], [1.712, 9.248, 5.278], [10.918, 10.159, 6.792], [4.107, 7.258, 6.903], [4.297, 5.241, 1.114], [0.678, 12.318, 3.396], [4.117, 0.137, 7.404], [9.329, 12.267, 3.502], [8.799, 4.636, 10.636], [12.717, 0.728, 2.893], [0.865, 8.691, 11.565], [4.372, 10.629, 8.671], [7.949, 11.758, 8.396], [11.199, 0.331, 7.503], [12.761, 3.576, 5.005], [12.662, 5.856, 11.284], [2.331, 3.165, 6.352], [12.899, 10.968, 12.133], [2.258, 1.524, 10.026], [6.021, 5.047, 8.948], [3.895, 8.241, 13.781]], "Se": [[1.609, 10.995, 1.674], [8.078, 8.891, 12.571], [7.949, 6.471, 9.016], [0.051, 10.411, 10.148], [0.881, 6.45, 10.761], [7.603, 10.675, 4.422], [8.528, 0.429, 1.934], [12.493, 1.869, 0.855], [12.568, 5.085, 13.492], [0.191, 7.998, 3.916], [6.507, 3.668, 10.765], [13.961, 2.518, 6.807], [13.47, 9.023, 13.446], [12.158, 4.056, 9.583], [0.12, 4.499, 3.395], [6.315, 11.503, 10.035], [5.493, 4.146, 6.796], [9.044, 3.159, 7.34], [0.64, 2.12, 11.667], [3.661, 1.362, 5.473], [10.596, 10.989, 11.903], [5.311, 6.581, 12.724], [2.089, 13.683, 8.574], [2.457, 7.056, 1.126], [2.708, 4.121, 13.503], [3.037, 9.526, 11.978], [4.193, 6.508, 9.389], [5.783, 1.078, 8.819], [13.685, 12.998, 12.983], [1.059, 11.513, 5.581], [2.735, 0.642, 0.653], [6.14, 2.606, 0.038], [8.39, 6.557, 5.502], [12.845, 13.795, 9.278], [7.164, 7.417, 2.122], [12.43, 12.416, 2.654], [9.437, 10.91, 1.4], [3.832, 8.907, 4.264], [3.616, 3.644, 3.144], [10.751, 1.58, 11.882], [4.655, 12.681, 3.097], [10.517, 8.984, 4.72], [9.391, 9.906, 8.581], [7.542, 0.28, 5.34], [7.925, 13.351, 12.599], [1.995, 8.47, 7.464], [4.608, 11.993, 6.479], [9.129, 13.823, 8.97], [11.825, 5.449, 6.249], [11.189, 1.933, 4.309], [12.743, 8.793, 7.534], [11.4, 12.347, 6.107], [4.076, 0.824, 11.357], [10.799, 5.779, 2.537], [5.274, 9.826, 0.882], [2.643, 3.537, 8.762], [0.907, 0.7, 3.756], [7.591, 3.621, 3.557], [8.69, 5.092, 13.374], [5.881, 9.005, 7.51], [11.001, 7.366, 10.618]]}}, "structure_relaxed_by_dft": {"cubic_cell_side_angstrom": 14.094, "positions_angstrom": {"Ge": [[7.658, 4.357, 5.802], [6.701, 0.237, 0.452], [14.071, 4.847, 8.016], [4.566, 12.931, 0.566], [3.763, 10.594, 2.58], [7.469, 7.06, 13.803], [7.104, 12.16, 6.149], [6.206, 8.233, 9.957], [1.703, 2.833, 1.592], [12.477, 7.753, 5.549], [9.61, 12.925, 0.138], [7.804, 1.16, 7.532], [12.734, 1.838, 10.605], [10.775, 6.389, 0.195], [11.689, 0.085, 13.601], [2.193, 5.171, 4.62], [10.564, 8.952, 13.052], [8.656, 5.767, 3.194], [4.042, 2.151, 13.382], [1.706, 9.281, 5.325], [10.946, 10.143, 6.92], [4.122, 7.276, 6.942], [4.286, 5.355, 1.081], [0.654, 12.376, 3.412], [4.16, 0.136, 7.413], [9.354, 12.284, 3.412], [8.837, 4.661, 10.807], [12.71, 0.727, 2.948], [0.876, 8.863, 11.553], [4.383, 10.675, 8.621], [7.959, 11.799, 8.45], [11.219, 0.281, 7.589], [12.778, 3.57, 5.107], [12.717, 5.973, 11.447], [2.315, 3.151, 6.385], [12.915, 11.147, 12.153], [2.285, 1.5, 10.097], [6.082, 5.065, 8.977], [3.923, 8.287, 13.732]], "Se": [[1.571, 11.024, 1.692], [8.083, 8.969, 12.626], [8.01, 6.494, 9.11], [0.075, 10.634, 10.179], [0.842, 6.606, 10.784], [7.657, 10.712, 4.426], [8.653, 0.386, 1.902], [12.32, 1.882, 0.942], [12.691, 5.003, 13.567], [0.165, 7.985, 4.009], [6.51, 3.67, 10.8], [14.016, 2.503, 6.893], [13.575, 9.178, 13.443], [12.26, 4.149, 9.691], [0.05, 4.415, 3.445], [6.275, 11.569, 10.046], [5.527, 4.225, 6.796], [9.075, 3.171, 7.371], [0.68, 2.096, 11.755], [3.638, 1.349, 5.486], [10.622, 11.341, 11.842], [5.355, 6.586, 12.767], [2.188, 13.691, 8.651], [2.398, 7.127, 0.958], [2.816, 4.159, 13.458], [3.126, 9.573, 11.888], [4.216, 6.509, 9.41], [5.807, 1.124, 8.81], [13.754, 13.101, 13.158], [1.112, 11.574, 5.6], [2.835, 0.708, 0.704], [6.243, 2.581, 0.003], [8.495, 6.531, 5.482], [12.93, 13.969, 9.341], [7.328, 7.414, 2.086], [12.432, 12.459, 2.776], [9.408, 10.909, 1.328], [3.801, 8.907, 4.242], [3.532, 3.731, 3.08], [10.8, 1.627, 11.933], [4.758, 12.663, 3.017], [10.585, 8.993, 4.809], [9.397, 9.943, 8.697], [7.648, 0.252, 5.365], [7.911, 13.38, 12.663], [2.009, 8.525, 7.524], [4.667, 12.064, 6.449], [9.118, 13.876, 9.058], [11.878, 5.454, 6.365], [11.213, 1.921, 4.432], [12.766, 8.76, 7.665], [11.364, 12.337, 6.216], [4.138, 0.842, 11.398], [10.892, 5.525, 2.523], [5.273, 9.823, 0.867], [2.659, 3.519, 8.812], [0.89, 0.694, 3.675], [7.608, 3.617, 3.563], [8.704, 5.053, 13.454], [5.922, 9.023, 7.501], [10.964, 7.416, 10.976]]}}, "run_times": ["melt and quench on a learned NEP in LAMMPS, and an anneal on PET-MAD-S 1.6, 6 runs (100 atoms): 710 to 750 s each on 4 vCPUs (Intel Xeon).", "r²SCAN+rVV10 relaxation in VASP, 6 runs (100 atoms): 349 to 3,459 s each on 16 vCPUs (AMD EPYC, Intel Xeon).", "r²SCAN response to a field in VASP, 4 runs (100 atoms): 1,932 to 2,663 s each on 16 vCPUs (AMD EPYC).", "r²SCAN+rVV10 force constants in VASP, 4 runs (100 atoms): 472 to 861 s each on 16 vCPUs (AMD EPYC, Intel Xeon).", "r²SCAN+rVV10 elastic constants in VASP, 6 runs (100 atoms): 705 to 1,176 s each on 16 vCPUs (AMD EPYC, Intel Xeon).", "HSE06 levels in VASP, 4 runs (100 atoms): 139 to 193 s each on 16 vCPUs (AMD EPYC, Intel Xeon).", "r²SCAN optical spectrum in VASP, 4 runs (100 atoms): 333 to 849 s each on 16 vCPUs (AMD EPYC, Intel Xeon)."]}